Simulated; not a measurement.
{"formula": "Sc6Ru5Si", "space_group": "Cmmm", "property": "surface energy and work function", "of": {"face": "(1 0 0)", "termination": "Sc6Ru5Si, with Sc6Ru5Si at 2.25 Å beneath it as cut"}, "method": {"name": "r²SCAN on a slab", "program": "dft", "known_error": "In our r²SCAN tests, work functions were 0.2 eV too low on average and up to 0.7 (37 faces of 16 crystals), and five elements' mean surface energies within 21% of measurement; compounds' are untested."}, "notes": ["The surface stress is rough: in our test on one face of a metal, it went from 0.8 to 1.9 N/m with the mesh and the thickness.", "The cut breaks 22.8 Sc–Ru (2.73 to 2.79 Å), 13.7 Sc–Sc (3.12 to 3.23 Å), 9.1 Ru–Ru (3.19 to 3.26 Å), 4.6 Ru–Si (3.16 Å) and 4.6 Sc–Si (2.81 Å) bonds per nm², for the two new faces together.", "The slab is bare and stoichiometric. A learned potential (PET-OMat) chose its cut and starting positions, from which r²SCAN relaxed it. A reconstruction may have been missed, and no other thickness was tried."], "values": {"surface_energy_J_per_m2": 1.92, "work_function_eV": 4.0, "tensile_surface_stress_averaged_over_directions_N_per_m": 2.4, "outer_atoms_move_out_from_slab_middle_A": {"Ru": {"least": -0.2, "greatest": -0.06}, "Sc": {"least": -0.02, "greatest": 0.09}, "Si": -0.11}}, "structure": {"cell": {"a": 4.504, "b": 13.566, "c": 6.463}, "sites": [["Sc", "4k", 0, 0, 0.2397], ["Sc", "8n", 0, 0.3298, 0.246], ["Ru", "2b", 0.5, 0, 0], ["Ru", "4i", 0, 0.1661, 0], ["Ru", "4j", 0, 0.1631, 0.5], ["Si", "2c", 0.5, 0, 0.5]], "relaxed_in": "r²SCAN", "starting_structure": "a calculated one from the Alexandria database", "slab": {"atoms": 60, "thickness_A": 11.3, "surface_cell": {"a": 6.46, "b": 13.57, "gamma": 90.0}}}, "ground_state": {"method": "r²SCAN", "program": "dft", "energy_above_hull_meV_per_atom": 32, "magnetic_order": "none"}, "run_times": {"this_property": ["The learned potential PET-OMat, first guess at the structure, which DFT may not use (12 atoms): 12 s on 4 vCPUs (Intel Xeon).", "The learned potential PET-OMat, screening and relaxations of candidate slabs, 3 runs (at most 112 atoms): from 32 s (1 face) to 6.7 min (14 faces) on 16 vCPUs (AMD EPYC), summing to 7.8 min.", "r²SCAN relaxation in a fixed cell, 4 runs (cell with vacuum): from 49 s (24 atoms, 48 k-points, 4 steps) to 2.5 min (48 atoms, 24 k-points, 5 steps) on 16 vCPUs (Intel Xeon), summing to 6.5 min.", "r²SCAN single point, 8 runs: from 28 s (12 atoms, 1,584 k-points) to 2.2 min (60 atoms, 36 k-points, cell with vacuum) on 16 vCPUs (Intel Xeon), summing to 9.3 min.", "Together these used 6.3 vCPU-hours.", "These runs were for 4 cuts of its faces together."]}}